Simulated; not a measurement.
{"material": "amorphous Si₆₀Al₂₄Zn₁₆ oxide", "family": "silicate glasses and oxynitrides", "design": {"base": "Si", "second": "Al", "second_percent": 24, "third": "Zn", "third_percent": 16, "fourth": null, "fourth_percent": 0, "nitrogen": 0}, "nominal_atomic_percent": {"Al": 8.82, "O": 63.24, "Si": 22.06, "Zn": 5.88}, "method": "One cell of this glass, which learned potentials quenched from the melt and DFT then relaxed. One cell's values scatter about the glass's. Springs kept the hot anions from pairing. So fast a quench leaves more disorder than a real glass has, and the composition may really crystallise or unmix. VASP then calculated the cells in r²SCAN+rVV10 at one k-point, without spin. A cell counts as relaxed if no force is over 0.15 eV/Å. A learned potential proposes how the ions follow a strain or a field, and directions in which it slides are pinned. That can leave one cell's modulus a fifth too high. The moduli are Voigt's averages, an upper bound. Neighbours are counted within 1.32 times the cation's usual distance to its three nearest anions, and their means are over the cations. The mean bond length averages each kind of bond's median. The formation energy is from the elements' crystals and molecules, whose runs had their own cutoff and k-meshes, with no correction. The electrons' responses are plain r²SCAN's. The spectrum is of independent electrons on a finer mesh, with the empty bands raised by HSE06's shift. Tauc's line is fitted where α is 30,000 to 200,000 per cm, and no gap is given where it ends well below the cells' lowest transitions. The index is at 633 nm, from ε∞ in a finite field, with that spectrum's dispersion.", "check_against_measurements": {"summary": "Against measurements on dense films and bulk glasses of oxides and oxynitrides, this method's mean error, and its root-mean-square error in a change, were: density 1% low and 5% (45 cases); Young's modulus 18% low and 21% (29 cases); index 1% high and 3% (34 cases); dielectric constant κ 3% low and 37% (76 cases); Tauc gap 13% low and 23% (31 cases, and 1 with no value). Over amorphous materials of all sorts, they were 1% high and 2% for 50 bond lengths, and 1% high and 13% for 53 coordination numbers. No formation energy or thermal conductivity was compared.", "properties": {"density": {"bar": "met", "least_change_taken_as_resolved": "12%"}, "Young's modulus": {"bar": "missed, with an error in a change of 21% (23% among films), against a bar of 11% and 64% for predicting no change", "least_change_taken_as_resolved": "26%"}, "refractive index": {"bar": "missed, with an error in a change of 4.1% among films, against a bar of 3.5% and 19% for predicting no change", "least_change_taken_as_resolved": "7%"}, "dielectric constant κ": {"bar": "missed, with an error in a change of 37% (45% among films), against a bar of 15% and 90% for predicting no change", "least_change_taken_as_resolved": "45%"}, "Tauc gap": {"bar": "missed, with an error in a change of 23%, against a bar of 9% and 39% for predicting no change", "least_change_taken_as_resolved": "26%"}, "mean bond length": {"bar": "missed, with an error in a change of 2.7% among films, against a bar of 2% and 22% for predicting no change", "least_change_taken_as_resolved": "4%"}, "mean coordination number": {"bar": "missed, with an error in a change of 13% (15% among films), against a bar of 10% and 69% for predicting no change", "least_change_taken_as_resolved": "17%"}}}, "atoms_in_the_cell": {"Al": 10, "O": 65, "Si": 22, "Zn": 6}, "density_g_per_cm3": 2.936, "youngs_modulus_gpa": 86.434, "mean_coordination": 4.079, "mean_bond_length_angstrom": 1.728, "formation_energy_ev_per_atom": -2.829, "static_dielectric_constant": 5.955, "refractive_index": 1.59, "tauc_gap_ev": 5.464, "bulk_modulus_gpa": 60.014, "shear_modulus_gpa": 34.3, "electronic_dielectric_constant": 2.494, "hse06_gap_between_levels_at_gamma_ev": 4.496, "failures": [], "structure_from_the_learned_potential": {"cubic_cell_side_angstrom": 10.97, "positions_angstrom": {"Al": [[9.394, 10.154, 6.085], [5.02, 4.496, 6.776], [6.446, 5.325, 3.644], [6.249, 0.26, 3.142], [5.08, 2.676, 3.816], [3.206, 4.629, 0.189], [5.961, 7.534, 8.41], [5.837, 4.555, 1.088], [5.801, 7.181, 5.681], [2.764, 7.146, 9.404]], "O": [[9.798, 6.37, 8.263], [10.517, 4.635, 2.311], [6.722, 4.061, 10.673], [4.963, 1.327, 2.394], [7.678, 7.793, 8.588], [7.906, 4.823, 4.348], [5.97, 10.363, 8.771], [6.613, 7.28, 3.953], [10.266, 2.58, 7.768], [2.99, 0.95, 0.507], [5.723, 3.935, 2.783], [9.811, 9.635, 0.79], [8.096, 6.696, 6.211], [3.218, 3.929, 6.652], [5.588, 9.999, 4.144], [7.692, 8.558, 1.755], [8.034, 4.023, 8.354], [1.211, 9.774, 2.007], [1.69, 4.296, 0.79], [8.031, 2.286, 6.399], [5.628, 3.187, 5.658], [6.56, 1.589, 4.22], [3.032, 7.759, 0.048], [2.965, 10.759, 8.978], [3.415, 2.648, 4.278], [9.805, 8.541, 6.864], [9.353, 2.054, 3.965], [5.435, 3.675, 8.314], [5.441, 0.819, 10.949], [10.129, 6.345, 4.468], [4.438, 5.713, 0.904], [4.249, 7.872, 5.11], [1.063, 3.586, 5.121], [6.021, 8.689, 6.841], [4.337, 3.239, 0.601], [10.401, 3.038, 0.201], [5.138, 5.509, 4.931], [5.504, 6.233, 7.243], [3.401, 8.265, 8.166], [1.141, 6.581, 6.1], [0.75, 4.685, 8.518], [2.092, 1.507, 6.366], [1.91, 2.169, 9.37], [8.012, 10.384, 7.032], [1.584, 9.855, 6.961], [5.387, 7.395, 10.035], [7.116, 1.792, 9.28], [7.615, 10.475, 10.725], [3.915, 10.154, 6.32], [9.559, 4.49, 6.238], [10.461, 0.678, 2.12], [0.722, 8.45, 4.274], [10.564, 0.332, 6.575], [0.784, 0.08, 10.651], [1.038, 7.274, 9.036], [3.171, 5.382, 9.536], [6.788, 5.972, 1.917], [1.096, 0.02, 4.473], [5.897, 0.665, 6.549], [9.23, 10.348, 4.34], [7.892, 0.11, 2.3], [3.094, 9.651, 3.729], [1.813, 6.141, 3.589], [5.18, 8.061, 1.713], [10.657, 5.67, 10.774]], "Si": [[9.358, 0.626, 3.329], [2.47, 2.891, 5.541], [8.802, 7.418, 7.552], [4.231, 9.467, 4.844], [4.394, 1.63, 0.871], [2.181, 0.745, 10.074], [8.914, 5.628, 5.241], [8.262, 9.903, 1.093], [8.968, 3.28, 7.253], [0.72, 6.837, 4.524], [1.076, 0.275, 6.084], [6.598, 7.547, 2.336], [3.082, 9.77, 7.683], [4.516, 7.32, 0.415], [6.612, 1.906, 5.835], [6.565, 0.413, 9.892], [0.138, 10.565, 1.097], [6.767, 3.424, 9.205], [0.048, 5.966, 9.252], [6.467, 10.252, 7.217], [0.065, 4.374, 0.831], [1.5, 9.691, 3.585]], "Zn": [[10.626, 3.385, 3.636], [2.585, 3.792, 8.538], [10.882, 2.673, 9.472], [0.559, 4.726, 6.603], [3.458, 6.207, 4.327], [0.699, 8.071, 7.242]]}}, "structure_relaxed_by_dft": {"cubic_cell_side_angstrom": 10.948, "positions_angstrom": {"Al": [[9.373, 10.112, 6.042], [5.005, 4.491, 6.747], [6.431, 5.305, 3.643], [6.243, 0.25, 3.13], [5.075, 2.659, 3.809], [3.19, 4.621, 0.223], [5.942, 7.515, 8.4], [5.826, 4.545, 1.09], [5.797, 7.16, 5.678], [2.756, 7.142, 9.402]], "O": [[9.769, 6.351, 8.26], [10.467, 4.647, 2.339], [6.701, 4.058, 10.645], [4.957, 1.312, 2.39], [7.654, 7.788, 8.587], [7.895, 4.81, 4.341], [5.954, 10.336, 8.746], [6.613, 7.266, 3.962], [10.254, 2.564, 7.761], [2.973, 0.939, 0.515], [5.709, 3.921, 2.778], [9.798, 9.596, 0.754], [8.063, 6.678, 6.211], [3.211, 3.928, 6.629], [5.605, 9.959, 4.136], [7.683, 8.536, 1.745], [8.013, 4.024, 8.323], [1.215, 9.75, 1.985], [1.681, 4.284, 0.843], [8.026, 2.279, 6.383], [5.626, 3.188, 5.636], [6.551, 1.567, 4.217], [3.016, 7.754, 0.069], [2.976, 10.751, 8.952], [3.411, 2.617, 4.266], [9.781, 8.521, 6.851], [9.328, 2.039, 3.948], [5.409, 3.659, 8.288], [5.419, 0.824, 10.911], [10.105, 6.362, 4.482], [4.424, 5.706, 0.926], [4.24, 7.844, 5.096], [1.057, 3.575, 5.108], [5.991, 8.659, 6.833], [4.321, 3.233, 0.604], [10.369, 3.041, 0.22], [5.129, 5.496, 4.927], [5.489, 6.212, 7.241], [3.392, 8.252, 8.157], [1.163, 6.574, 6.083], [0.749, 4.675, 8.514], [2.088, 1.507, 6.367], [1.921, 2.18, 9.357], [7.967, 10.358, 6.941], [1.586, 9.841, 6.939], [5.373, 7.386, 10.029], [7.107, 1.791, 9.249], [7.599, 10.456, 10.693], [3.919, 10.131, 6.298], [9.552, 4.483, 6.225], [10.439, 0.668, 2.086], [0.736, 8.449, 4.27], [10.53, 0.319, 6.545], [0.782, 0.068, 10.597], [1.036, 7.266, 9.024], [3.151, 5.378, 9.553], [6.774, 5.957, 1.92], [1.11, 0.042, 4.451], [5.857, 0.688, 6.559], [9.23, 10.298, 4.296], [7.879, 0.104, 2.285], [3.106, 9.641, 3.703], [1.806, 6.127, 3.563], [5.171, 8.054, 1.728], [10.648, 5.668, 10.774]], "Si": [[9.343, 0.614, 3.3], [2.465, 2.879, 5.525], [8.777, 7.406, 7.549], [4.233, 9.44, 4.823], [4.379, 1.621, 0.873], [2.182, 0.746, 10.046], [8.894, 5.622, 5.237], [8.253, 9.877, 1.075], [8.962, 3.272, 7.237], [0.724, 6.833, 4.508], [1.069, 0.28, 6.067], [6.593, 7.533, 2.346], [3.084, 9.757, 7.661], [4.503, 7.313, 0.434], [6.603, 1.903, 5.828], [6.548, 0.414, 9.861], [0.143, 10.531, 1.067], [6.747, 3.419, 9.176], [0.045, 5.959, 9.247], [6.429, 10.23, 7.184], [0.052, 4.377, 0.864], [1.509, 9.686, 3.565]], "Zn": [[10.598, 3.382, 3.656], [2.608, 3.791, 8.527], [10.874, 2.7, 9.467], [0.573, 4.725, 6.595], [3.442, 6.2, 4.331], [0.704, 8.067, 7.232]]}}, "run_times": ["melt and quench on the learned potential PET-MAD-S 1.6 (with VASP's single points, to correct its pressure), 6 runs (98 to 103 atoms): 5,290 to 5,761 s each on 4 vCPUs (AMD EPYC).", "r²SCAN+rVV10 relaxation in VASP, 6 runs (98 to 103 atoms): 336 to 1,066 s each on 16 vCPUs (AMD EPYC, Intel Xeon).", "r²SCAN response to a field in VASP, 4 runs (98 to 103 atoms): 675 to 1,309 s each on 16 vCPUs (AMD EPYC, Intel Xeon).", "r²SCAN+rVV10 force constants in VASP, 4 runs (98 to 103 atoms): 720 to 1,454 s each on 16 vCPUs (AMD EPYC).", "r²SCAN+rVV10 elastic constants in VASP, 6 runs (98 to 103 atoms): 1,340 to 2,413 s each on 16 vCPUs (AMD EPYC, Intel Xeon).", "HSE06 levels in VASP, 4 runs (98 to 103 atoms): 112 to 135 s each on 16 vCPUs (AMD EPYC, Intel Xeon).", "r²SCAN optical spectrum in VASP, 4 runs (98 to 103 atoms): 393 to 940 s each on 16 vCPUs (AMD EPYC, Intel Xeon)."]}